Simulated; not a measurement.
{"formula": "TlPbCuBr4", "space_group": "P2_1/m", "property": "orbital make-up of the electronic states", "method": {"name": "r²SCAN+rVV10, with Löwdin's projections of the states", "program": "our DFT code", "known_error": "In our tests on 61 crystals, our DFT code and VASP agreed within 0.05 eV on a centre and 1 point on a share nine times in ten, but another choice of orbitals often changes a share by 10 to 60% of itself, and typically moves a centre by 0.1 eV, or by 0.3 for an early metal's d and 0.7 for a metal's p."}, "notes": ["Our DFT code projects the states on free atoms' orbitals, made orthogonal by Löwdin's method, and our own script averages over energy, so counts and shares are approximate.", "A shell's centre is the mean energy of the middle 80% of its filled states, over all its element's atoms, and its marks are the means around their 10% and 90% points. Its count includes its share of the bonds, so a formally empty shell has one too.", "Energies are from the valence-band top, and states are counted down to −12 eV, or −17 for Tl 6s, Tl 6p, Pb 6s, Pb 6p and Br 4p. A shell may have gaps between its marks, so its centre is a mean and needn't be a level. Weight in a distant band can pull a mark far out, and the centre too.", "The shares of the highest filled and the lowest empty state are means over any states that are degenerate with them. Those within 0.3 eV can differ, since a flatter band nearby can outweigh that state.", "The rest of the states lies in shells that aren't named, such as most elements' outer s, or in no orbital, as between the atoms. Most metals' empty p shells aren't projected on, so their neighbours' counts and shares take in part of that weight.", "These states are calculated without spin–orbit coupling, which would split Br 4p, Pb 6p and Tl 6p.", "The remaining notes are on the crystal's structure and ground state.", "r²SCAN binds monovalent Cu in halides too weakly against divalent Cu and the metal, by 0.3 to 0.5 eV for each Cu atom in our tests against measurement. So it makes the real CuCl, CuBr and CuI unstable, and halides with less Cu too stable.", "r²SCAN+rVV10 puts Cu's and Ag's filled d levels too high, so such a compound's gap is typically 1 to 2 eV too narrow, and can close.", "With spin–orbit coupling a gap in r²SCAN+rVV10 is usually too narrow, so it needn't be nearer the real one than the gap without."], "values": {"filled_shells": {"Tl 6s": {"electrons_per_atom": 2.0, "centre_eV": -4.69, "lower_mark_eV": -5.9, "upper_mark_eV": -2.1}, "Tl 6p": {"electrons_per_atom": 0.8, "centre_eV": null, "lower_mark_eV": null, "upper_mark_eV": -1.5}, "Pb 6s": {"electrons_per_atom": 2.0, "centre_eV": -7.79, "lower_mark_eV": -8.6, "upper_mark_eV": -2.2}, "Pb 6p": {"electrons_per_atom": 1.4, "centre_eV": null, "lower_mark_eV": null, "upper_mark_eV": -2.4}, "Cu 3d": {"electrons_per_atom": 9.8, "centre_eV": -0.73, "lower_mark_eV": -3.0, "upper_mark_eV": -0.1}, "Br 4p": {"electrons_per_atom": 5.4, "centre_eV": -3.11, "lower_mark_eV": -4.8, "upper_mark_eV": -1.3}}, "shares_within_0.3_eV_of_the_valence_band_top_percent": {"Cu 3d": 72, "Br 4p": 25, "Tl 6p": 1, "Tl 6s": 1, "the rest": 2}, "shares_within_0.3_eV_of_the_conduction_band_bottom_percent": {"Pb 6p": 57, "Tl 6p": 24, "Br 4p": 9, "Cu 3d": 1, "the rest": 10}, "shares_of_the_highest_filled_state_percent": {"Cu 3d": 69, "Br 4p": 29, "the rest": 1}, "shares_of_the_lowest_empty_state_percent": {"Pb 6p": 50, "Tl 6p": 32, "Br 4p": 6, "the rest": 11}}, "structure": {"cell": {"a": 6.671, "b": 7.308, "c": 8.998, "beta": 110.11}, "sites": [["Tl", "2e", 0.2337, 0.25, 0.0577], ["Pb", "2e", 0.2322, 0.25, 0.5607], ["Cu", "2e", 0.7871, 0.25, 0.6936], ["Br", "2e", 0.5707, 0.25, 0.4124], ["Br", "2e", 0.5944, 0.25, 0.876], ["Br", "4f", 0.0249, 0.5122, 0.7329]], "relaxed_in": "r²SCAN+rVV10", "starting_structure": "a calculated one from the Alexandria database"}, "ground_state": {"method": "r²SCAN+rVV10", "program": "our DFT code", "energy_above_hull_meV_per_atom": 33, "magnetic_order": "none"}, "notes_on_the_results": {"notes": ["Part of Tl 6p lies far down, among the s bands, which pull its lower mark down to −15.4 eV, and can pull its centre too, which comes out at −5.58 eV, so neither is given as a value.", "Part of Pb 6p lies far down, among the s bands, which pull its lower mark down to −14.6 eV, and can pull its centre too, which comes out at −4.88 eV, so neither is given as a value."]}, "run_times": {"this_property": ["Our DFT code, r²SCAN+rVV10 single point with density of states (14 atoms, 48 k-points, 504-point k-mesh for the density of states): 58 s on 16 vCPUs (Intel Xeon)."]}}